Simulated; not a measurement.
{"formula": "V2IrPt8", "space_group": "C2/m", "property": "magnetocrystalline anisotropy and orbital moments", "method": {"name": "r²SCAN with spin–orbit coupling, in the projected form, by second variation, summed by tetrahedra", "program": "dft", "known_error": "On 20 ferromagnetic metals in our tests, given their measured structures and orders, it had the measured easy direction for 16 and the anisotropy constant within a factor of two for 10, but another order can reverse its sign. r²SCAN has no unique form for spins that can tilt. On 60 random magnets with small cells, in the DFT code but with smearing, older PAW data and coarser k-meshes, the spin–orbit part in its multicollinear form, which we trust less, differed from the projected form's by a median of 21%, and had the other sign for 6. In the projected form, second variation came within 10% of self-consistent runs for 56 of the 58 of those that had both."}, "notes": ["With so heavy an element, second variation can be a third off a self-consistent result.", "The anisotropy is for 0 K, and includes the dipolar energy. We haven't tested the orbital moments against measurements.", "An element's sites are numbered as they come in the structure.", "The remaining notes are on the crystal's structure and ground state.", "r²SCAN can give a metal moments that are too large, or that the real one lacks, and can choose the wrong order."], "values": {"anisotropy_constant_MJ_per_m3": 5.56, "anisotropy_energy_meV_per_magnetic_atom": 2.8, "easy_axis": "[1 0 −0.14]", "direction_is_clear_of_the_k_point_error": true, "spin_magnetisation_T": 0.13, "orbital_moments_μB": {"spins along [1 0 −0.14]": {"V": 0.066, "Ir": 0.051, "Pt1": 0.023, "Pt2": 0.046, "Pt3": 0.036, "Pt4": 0.019}, "spins along b": {"V": 0.073, "Ir": 0.019, "Pt1": 0.02, "Pt2": 0.027, "Pt3": 0.024, "Pt4": 0.016}}}, "structure": {"cell": {"a": 14.023, "b": 3.895, "c": 6.192, "beta": 105.76}, "sites": [["V", "4i", 0.2758, 0, 0.3556], ["Ir", "2a", 0, 0, 0], ["Pt", "4i", 0.0974, 0, 0.4533], ["Pt", "4i", 0.1814, 0, 0.9121], ["Pt", "4i", 0.3552, 0, 0.796], ["Pt", "4i", 0.452, 0, 0.2679]], "relaxed_in": "r²SCAN", "starting_structure": "a calculated one from the Alexandria database"}, "ground_state": {"method": "r²SCAN", "program": "dft", "energy_above_hull_meV_per_atom": 85, "magnetic_order": "ferromagnetic"}, "notes_on_the_results": {"notes": ["Spin–orbit coupling is added to the collinear state by second variation. In r²SCAN the spin moments within atomic spheres are V 1.13, Ir −0.20, Pt1 −0.06, Pt2 −0.11, Pt3 −0.06, Pt4 −0.07 μB.", "The easiest direction is [1 0 −0.14]. Spins along b cost 2.82 meV per magnetic atom more, and along [0.15 0 1], the hardest, 2.86. The barrier between the first two is K = 5.56 MJ/m³, to within about 0.28 from the k-points and how they are summed.", "In meV per magnetic atom, the energy along b less that along [1 0 −0.14] is made of +2.55 from spin–orbit coupling in second variation with smearing, +0.28 from removing the smearing and −0.01 from the dipolar fields between the atoms (without a sample's shape). Half the change in each element's spin–orbit energy is V −0.06, Ir +0.01, Pt +2.00. That splits what two elements cause together equally between them, and would add up to the first part if second order were exact.", "Orbital moments are means over a site's atoms, projected on orthogonalised (Löwdin) atomic orbitals, in second variation, and positive where parallel to the atom's spin.", "The anisotropy field 2|K|/M would be 111.6 T and the hardness 21.11, but no field, magnetic hardness or energy product is given as a value where μ₀M is under 0.2 T.", "The dipolar part is summed over the spin density of the run without spin–orbit coupling. It leaves out each atom's field on itself, taking an atom to be all the points that lie nearest to it.", "In its projected form, r²SCAN sees the spin density only along the direction that is being tested, so a tilt of the spins away from that direction has no exchange field.", "The finest k-mesh has 7,290 points. The directions' energies are summed on it by tetrahedra, which have no smearing but converge more slowly with the k-mesh. The density, the spin and orbital moments and the elements' shares have a Gaussian smearing of 0.1 eV. The PAW data and the cutoff, of 627 eV, are the defaults of the DFT code."]}, "run_times": {"this_property": ["r²SCAN single point (11 atoms, 270 k-points, spin-polarised): 1.9 min on 8 vCPUs (Intel Xeon).", "NumPy and SciPy, dipolar sum over the spin density: 11 s on 8 vCPUs (Intel Xeon).", "r²SCAN single point with force-theorem magnetic anisotropy, continued from the converged state, 2 runs (11 atoms, 270 k-points, spin-polarised): 8.8 min (2,160-point k-mesh for the non-self-consistent bands) and 20 min (7,290-point k-mesh for the non-self-consistent bands) on 8 vCPUs (Intel Xeon).", "Together these used 4.1 vCPU-hours."]}}